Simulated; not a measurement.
{"formula": "PbReO4Cl", "space_group": "Pmn2_1", "property": "refractive index and optical absorption", "method": {"name": "r²SCAN with spin–orbit coupling, by independent particles, with the shift that would give HSE06's gap without the coupling, and without excitons, local fields or phonons", "program": "dft", "known_error": "In our tests it missed 15 measured gaps of compounds of Tl, Pb or Bi by 0.4 eV on average, mostly too low, and eight refractive indices were 4% too high."}, "notes": ["Each transition is smeared by 0.1 eV, which limits how well an onset is placed.", "In our tests on five halides of Tl or Pb, HSE06's gap with the coupling was 0.4 to 1.0 eV narrower than the measured one.", "The remaining notes are on the crystal's structure and ground state.", "The gap in r²SCAN is typically 20 to 30% too narrow, by our tests.", "With spin–orbit coupling a gap in r²SCAN is usually too narrow, so it needn't be nearer the real one than the gap without."], "structure": {"cell": {"a": 5.719, "b": 9.446, "c": 4.515}, "sites": [["Pb", "2a", 0, 0.1774, 0], ["Re", "2a", 0, 0.6301, 0.0079], ["O", "2a", 0, 0.4559, 0.8926], ["O", "2a", 0, 0.6291, 0.3869], ["O", "4b", 0.2483, 0.2807, 0.3982], ["Cl", "2a", 0, 0.9632, 0.4337]], "relaxed_in": "r²SCAN", "starting_structure": "a measured one from the Crystallography Open Database"}, "values": {"refractive_index_at_long_wavelengths": 2.15, "electronic_permittivity": 4.6, "refractive_index_at_589_nm": 2.22, "refractive_index_at_589_nm_by_polarisation": {"along a": 2.24, "along b": 2.24, "along c": 2.19}, "birefringence_at_long_wavelengths": 0.039, "birefringence_at_589_nm": 0.052, "abbe_number": 21, "onset_of_direct_absorption_at_1_per_μm_eV": 4.36, "onset_above_band_gap_eV": 0.11, "onset_of_direct_absorption_at_10_per_μm_eV": 4.49, "direct_absorption_at_589_nm_per_μm": 0, "efficiency_of_an_ideal_solar_cell_0.5_μm_thick_by_direct_absorption_percent": 0.0}, "ground_state": {"method": "r²SCAN", "program": "dft", "energy_above_hull_meV_per_atom": 0, "magnetic_order": "none"}, "notes_on_the_results": {"notes": ["Every transition is moved up by 0.79 eV, which without the coupling would make the least direct gap 4.70 eV, as in HSE06. The coupling narrows r²SCAN's least direct gap by 0.34 eV, to 3.57 eV, which the shift makes 4.36 eV. It narrows r²SCAN's band gap by 0.30 eV, and the same change turns the 4.55 eV in HSE06 into 4.25 eV.", "The polarisations' onsets lie close together: their spread, from where one reaches 1 per μm to where all do, is 0.04 eV.", "Up to 11 eV, the mean ε₂, smoothed, has peaks of 7.2 at 5.9 eV, 5.7 at 6.8 eV and 5.6 at 8.7 eV.", "Without the coupling, by the same functional and shift, absorption would reach 1 per μm at 4.70 eV, which is 0.15 eV above its band gap of 4.55 eV; the index at 589 nm would be 2.19; the Abbe number would be 23.1; a film's efficiency would be 0.0%."]}, "run_times": {"this_property": ["r²SCAN single point, 2 runs (14 atoms): 15 s (40 k-points) and 32 s (150 k-points) on 4 vCPUs (Intel Xeon).", "HSE06 single point with band energies (14 atoms, 24 k-points, bands at 4 k-points): 67 s on 16 vCPUs (AMD EPYC).", "r²SCAN+SOC single point with band energies (14 atoms, 40 k-points, with a search for the band edges): 4.1 min on 16 vCPUs (AMD EPYC).", "r²SCAN+SOC single point with independent-particle optics (14 atoms, 108 k-points, 864-point k-mesh for the optics, 120 empty bands): 21 min on 16 vCPUs (AMD EPYC).", "r²SCAN single point with independent-particle optics (14 atoms, 108 k-points, 864-point k-mesh for the optics, 60 empty bands): 2.7 min on 16 vCPUs (AMD EPYC).", "r²SCAN single point with independent-particle optics (14 atoms, 90 k-points, 60 empty bands): 6.1 min on 4 vCPUs (Intel Xeon).", "Together these used 8.3 vCPU-hours."]}}